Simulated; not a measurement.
{"formula": "Ca2Au7Zn12", "space_group": "P-3", "property": "orbital make-up of the electronic states", "method": {"name": "r²SCAN, with Löwdin's projections of the states", "program": "our DFT code", "known_error": "In our tests on 61 crystals, our DFT code and VASP agreed within 0.05 eV on a centre and 1 point on a share nine times in ten, but another choice of orbitals often changes a share by 10 to 60% of itself, and typically moves a centre by 0.1 eV, or by 0.3 for an early metal's d and 0.7 for a metal's p."}, "notes": ["Our DFT code projects the states on free atoms' orbitals, made orthogonal by Löwdin's method, and our own script averages over energy, so counts and shares are approximate.", "A shell's centre is the mean energy of the middle 80% of its filled states, over all its element's atoms, and its marks are the means around their 10% and 90% points. Its count includes its share of the bonds, so a formally empty shell has one too.", "In our tests against measurement (in arXiv:1505.05245 and arXiv:2007.11150), r²SCAN put the d states of Zn and Cd 1.6 to 3.2 eV too high.", "Energies are from the Fermi level, and states are counted down to −12 eV, or −17 for Zn 3d. A shell may have gaps between its marks, so its centre is a mean and needn't be a level. Weight in a distant band can pull a mark far out, and the centre too.", "Densities of states are of both spins, and are converged to about 5%, except beside narrow peaks and in dips. Those at the Fermi level are averaged over about 0.1 eV, so beside a steep edge they take in its tail.", "The empty d shell of Ca is projected on for the shares, and not for the counts.", "The d shell of Ca is wide enough to take in part of the neighbours' states, so its weight at the Fermi level can be too high.", "These states are calculated without spin–orbit coupling, which would split Au 5d."], "caution": "Some of these results are doubtful; see the notes after them.", "values": {"filled_shells": {"Au 5d": {"electrons_per_atom": 9.8, "centre_eV": -5.12, "lower_mark_eV": -7.0, "upper_mark_eV": -4.2}, "Zn 3d": {"electrons_per_atom": 10.0, "centre_eV": -7.57, "lower_mark_eV": -8.0, "upper_mark_eV": -6.7}}, "states_at_the_fermi_level_per_eV_per_atom": 0.31, "mean_states_per_eV_per_atom_in_ranges_from_the_fermi_level": {"−1.5 to 0 eV": 0.3, "−0.3 to 0 eV": 0.33, "0 to 0.3 eV": 0.33, "0 to 1.5 eV": 0.33}, "shares_at_the_fermi_level_percent": {"Ca 3d": 13, "Au 5d": 5, "Zn 3d": 1, "the rest": 81}, "states_at_the_fermi_level_per_eV_per_atom_of_its_element": {"Ca 3d": 0.41, "Au 5d": 0.049, "Zn 3d": 0.005}}, "structure": {"cell": {"a": 10.392, "c": 4.075}, "sites": [["Ca", "2d", "1/3", "2/3", 0.2517], ["Au", "1a", 0, 0, 0], ["Au", "6g", 0.1271, 0.4127, 0.7479], ["Zn", "6g", 0.0463, 0.613, 0.7523], ["Zn", "6g", 0.1158, 0.8518, 0.2557]], "relaxed_in": "r²SCAN", "starting_structure": "a calculated one from the Alexandria database"}, "ground_state": {"method": "r²SCAN", "program": "our DFT code", "energy_above_hull_meV_per_atom": 31, "magnetic_order": "none"}, "notes_on_the_results": {"notes": ["Within 1.5 eV of the Fermi level the density of states, per eV and atom and averaged over about 0.1 eV, is highest (0.35) at +0.35 eV. Within 1.5 eV of the Fermi level it is lowest (0.22) at −1.20 eV.", "The rest of the states lies in shells that aren't named, such as most elements' outer s, or in no orbital, as between the atoms. At the Fermi level it is so large that the named shells are a poor description. Most metals' empty p shells aren't projected on, so their neighbours' counts and shares take in part of that weight.", "The remaining notes are on the crystal's structure and ground state.", "The crystal lies 31 meV per atom above another structure of this formula, one built by analogy with a form of Ca₂Au₇Cd₁₂, in space group P-6."]}, "run_times": {"this_property": ["Our DFT code, r²SCAN single point with density of states, 2 runs (21 atoms, 144 k-points, 1,024-point k-mesh for the density of states): 38 s to 1.9 min each on 16 vCPUs.", "Of these, the runs added for the analysis of the shells (methods run: r²SCAN) used 30 vCPU-minutes.", "Of these, the runs added for the analysis of the Fermi level (methods run: r²SCAN) used 10 vCPU-minutes.", "A calculation may also rest on runs that weren't added for it."]}}